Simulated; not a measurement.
{"formula": "Ni5Zn2B2", "space_group": "Cmce", "property": "Bader charges", "method": {"name": "r²SCAN, with Bader's analysis of the density", "program": "our DFT code", "known_error": "In our tests on over 100 crystals, our DFT code's and VASP's mean charges of an element differed by 0.01 e in the median, and by about 0.3 e at most, in perchlorates, where our DFT code's match a calculation with all the electrons."}, "notes": ["A Bader charge is not an oxidation state: in a salt it's usually smaller, and in an alloy it also counts how the atoms share the space.", "Our own script averages the atoms' charges, and gives any maximum of the density on a bond between two like atoms of a non-metal or metalloid to those atoms.", "Electrons between the atoms, as in an electride, count as an atom's unless the density has a maximum there."], "structure": {"cell": {"a": 13.028, "b": 5.299, "c": 5.286}, "sites": [["Ni", "4a", 0, 0, 0], ["Ni", "16g", 0.1066, 0.171, 0.3288], ["Zn", "8d", 0.2276, 0, 0], ["B", "8f", 0, 0.1236, 0.6233]], "relaxed_in": "r²SCAN", "starting_structure": "a calculated one from the Alexandria database"}, "values": {"mean_charges_e": {"Ni": 0.01, "Zn": 0.19, "B": -0.23}, "mean_basin_volumes_Å3": {"Ni": 10.5, "Zn": 12.8, "B": 6.7}}, "ground_state": {"method": "r²SCAN", "program": "our DFT code", "energy_above_hull_meV_per_atom": 48, "magnetic_order": "none"}, "run_times": {"this_property": ["Our DFT code, r²SCAN single point with Bader charges (18 atoms, 504 k-points): 33 s on 16 vCPUs (AMD EPYC)."]}}